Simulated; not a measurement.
{"formula": "BaNi2V2O8", "space_group": "R-3", "property": "magnetic ordering temperature, exchange couplings and magnons", "method": {"name": "r²SCAN+U (U = 2.4 eV on Ni and 1 eV on V) fit to collinear orders' energies, with a classical Monte Carlo", "program": "The DFT code and UppASD 6.0.2", "known_error": "On oxides and fluorides with a U it was mostly too low, and came within a quarter of the measured ordering temperature for 7 of 9 in our first test but only 1 of 11 in a second, where it gave 0.1 to 2 times the measured one, and it was far too high for a ferromagnetic iodide."}, "notes": ["The couplings are from the energies of collinear orders, with the relaxed crystal held. 11 runs were made, in cells of up to 26 atoms. The k-meshes have 36 to 64 points.", "The magnons are from linear spin-wave theory without anisotropy.", "The Curie–Weiss temperature is much rougher than an ordering temperature, and can have the wrong sign where couplings compete.", "A coupling's neighbours are the number of such pairs that an atom of its first site has, on average.", "With the same couplings, quantum spins S would have mean-field and Curie–Weiss temperatures (S + 1)/S times as large as these classical ones.", "With a U the couplings and magnons may still be too strong. Classical spins order too low, which can hide that in the temperature.", "The remaining notes are on the crystal's structure and ground state.", "In our tests on oxides of divalent Mn or Ni, the gap in r²SCAN with a U was mostly too narrow, by up to 1.8 eV.", "r²SCAN+U can choose the wrong magnetic order, or give one to a crystal that really has none."], "caution": "Some of these results are doubtful; see the notes after them.", "structure": {"cell": {"a": 5.021, "c": 22.643}, "sites": [["Ba", "3a", 0, 0, 0], ["Ni", "6c", 0, 0, 0.1694], ["V", "6c", 0, 0, 0.425], ["O", "6c", 0, 0, 0.3516], ["O", "18f", 0.0028, 0.3448, 0.781]], "relaxed_in": "r²SCAN+U (U = 2.4 eV on Ni and 1 eV on V)", "starting_structure": "a measured one from the Crystallography Open Database"}, "values": {"neel_temperature_K": 30, "mean_field_temperature_K": 89, "curie_weiss_temperature_K": -96, "model_keeps_the_order": true, "magnon_bandwidth_meV": 23, "fastest_magnon_speed_km_per_s": 6.7, "slowest_magnon_speed_km_per_s": 0.41, "mean_spins_with_what_they_induce_μB": {"Ni": 2.0}, "chief_couplings": [{"pair": "Ni–Ni", "distance_Å": 2.9, "neighbours": 3, "spins": "opposed", "J_meV": -8.2}, {"pair": "Ni–Ni", "distance_Å": 5.02, "neighbours": 6, "spins": "parallel", "J_meV": -0.14}, {"pair": "Ni–Ni", "distance_Å": 5.8, "neighbours": 3, "spins": "opposed", "J_meV": 0.2}, {"pair": "Ni–Ni", "distance_Å": 7.67, "neighbours": 1, "spins": "opposed", "J_meV": -0.01}]}, "measured": ["The measured magnetic order of its Ni atoms is antiferromagnetic, by neutron diffraction, at low temperature (Rogado et al., Physical Review B, 2002).", "The measured Néel temperature of its Ni atoms is 48 K, on a single crystal (Klyushina et al., arXiv:1801.00962, 2018).", "A real order can be non-collinear, or repeat over a longer distance than any of the few arrangements that are calculated.", "Measured: Néel temperature 50 K (magnetic susceptibility).", "Measured: Néel temperature 50 K (approximate onset of long-range order)."], "ground_state": {"method": "r²SCAN+U", "program": "dft", "energy_above_hull_meV_per_atom": 0, "magnetic_order": "antiferromagnetic"}, "notes_on_the_results": {"notes": ["They are fitted to E = −Σ J e·e over pairs of unit vectors, so a positive J favours parallel spins. There are 4 couplings, out to 7.7 Å, which take in those of longer bonds. The fit misses the energies by 0.00 meV per spin, where those energies span 24 meV per spin.", "All of one atom's couplings add up to: Ni +23.0 meV. In such a sum each counts as positive where it favours this order. In the model, parallel spins lie 24 meV per spin above this order, with the structure held.", "In the model this order is stable against every small turn, so no spiral, canting or other order lies lower.", "Its layers or chains are hardly coupled, or their couplings cancel, and a lone layer or chain of such spins never quite orders. So the Monte Carlo's figure is only an estimate: the temperature at which the order spreads across the finite sample that was simulated, or across one of its layers. Whether and where the real crystal orders would depend on its anisotropy and on quantum fluctuations, which are left out."]}, "run_times": {"this_property": ["r²SCAN+U single point, 2 runs (13 atoms, 64 k-points, spin-polarised): 14 to 38 s each on 4 vCPUs.", "r²SCAN+U single point, 9 runs (26 atoms, spin-polarised): from 15 s (49 k-points) to 67 s (36 k-points) on 16 vCPUs, summing to 4.9 min.", "UppASD, classical Heisenberg Monte Carlo temperature scan with the model's ground state and spin waves (2 spins and 13 couplings per cell, supercells of some thousands of spins): 25 s on 16 vCPUs (Intel Xeon).", "Together these used 88 vCPU-minutes."]}}